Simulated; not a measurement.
{"formula": "CrGa", "space_group": "R-3m", "property": "plasma frequency and Fermi velocity", "method": {"name": "r²SCAN", "program": "The DFT code and BoltzTraP2 26.3.1", "known_error": "In our tests on 28 metals, its plasma frequencies missed the measured ones by 13% in the median and were mostly too high, most of all in the magnets Fe and FeSn, at 1.7 and 2.6 times the measured."}, "notes": ["BoltzTraP2 interpolated the bands from 446 irreducible k-points. The sums over the Fermi surface are at 300 K, without spin–orbit coupling. The plasma frequency is Drude's, unscreened. All electrons are taken to have one mean free path λ, which isn't calculated. Correlations that make electrons heavier are left out.", "These are the figures of the magnetic order that is given, and can change much with that order.", "The remaining notes are on the crystal's structure and ground state.", "A real form can lie above another if it is made at high pressure or temperature. DFT can also misrank two forms, as r²SCAN puts rutile above anatase, and hcp Co above bcc.", "r²SCAN puts the magnetic metals Cr, Fe and Co too low in energy beside many of their compounds, so one that has been made can seem unstable, most of all where that element is among its competing phases.", "r²SCAN can give a metal moments that are too large, or that the real one lacks, and can choose the wrong order.", "r²SCAN's large moments on Cr made several metals' volumes over 5% too large in our tests."], "structure": {"cell": {"a": 12.985, "c": 7.963}, "sites": [["Cr", "3a", 0, 0, 0], ["Cr", "18h", 0.0744, 0.9256, 0.2527], ["Cr", "18h", 0.1196, 0.8804, 0.5779], ["Ga", "3b", 0, 0, 0.5], ["Ga", "18f", 0.3814, 0, 0], ["Ga", "18h", 0.115, 0.885, 0.9229]], "relaxed_in": "r²SCAN", "starting_structure": "a calculated one from the Materials Project"}, "values": {"plasma_frequency_eV": 1.86, "rms_fermi_velocity_1e5_m_per_s": 2.48, "resistivity_times_mean_free_path_1e-16_ohm_m2": 37.9, "lowest_plasma_frequency_eV": 1.77, "highest_plasma_frequency_eV": 2.02, "resistivity_times_mean_free_path_along_best_axis_1e-16_ohm_m2": 34.2, "resistivity_times_mean_free_path_along_worst_axis_1e-16_ohm_m2": 40.1, "spin_polarisation_of_current_percent": -20}, "ground_state": {"method": "r²SCAN", "program": "dft", "energy_above_hull_meV_per_atom": 59, "magnetic_order": "ferrimagnetic"}, "notes_on_the_results": {"notes": ["The plasma frequency is 1.77 eV in the ab plane and 2.02 along c, with a root mean square of 1.86.", "The resistivity times λ is 40.1 × 10⁻¹⁶ Ω m² in the ab plane and 34.2 along c, with a harmonic mean of 37.9.", "The mean plasma frequency is 1.17 eV for the majority spin and 1.44 eV for the minority spin, which add in squares. In these sums the two spins have 0.13 and 0.19 states per eV and atom, with root-mean-square velocities of 2.47 and 2.49 × 10⁵ m/s. With one relaxation time, the current's spin polarisation is 20%, in favour of the minority spin.", "The remaining notes are on the crystal's structure and ground state.", "The crystal lies 59 meV per atom above another structure of this formula, one built by analogy with a form of MnGa, in space group P4/mmm."]}, "run_times": {"this_property": ["r²SCAN single point with band energies, 8 runs (26 atoms, 256 k-points, spin-polarised): from 41 s (bands at 32 k-points) to 2.7 min (bands at 320 k-points) on 16 vCPUs (AMD EPYC), summing to 15 min.", "BoltzTraP2, band interpolation and Boltzmann transport, 4 runs (26 atoms, 17 bands): from 5 s (32 irreducible k-points) to 7 s (446 irreducible k-points) on 4 vCPUs (AMD EPYC), summing to 23 s.", "Together these used 4.1 vCPU-hours."]}}